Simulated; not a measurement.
{"formula": "Sr11In7", "space_group": "Fm-3m", "property": "surface energy and work function", "of": {"face": "(1 0 0)", "termination": "In, with 4 In at 0.51 Å beneath it as cut"}, "method": {"name": "r²SCAN on a slab", "program": "dft", "known_error": "In our r²SCAN tests on four faces of Fe and Ni, work functions were 0.25 to 1.0 eV too low, and Fe's mean surface energy matched measurement; other magnets' are untested."}, "notes": ["The slab was started in the crystal's magnetic order, and no other was tried at the face.", "The surface stress is rough: in our test on one face of a metal, it went from 0.8 to 1.9 N/m with the mesh and the thickness.", "The cut breaks 12.6 Sr–Sr (4.15 to 4.34 Å), 10.1 Sr–In (3.56 to 3.61 Å) and 5.0 In–In (3.02 Å) bonds per nm², for the two new faces together.", "The slab is bare and stoichiometric. A learned potential (PET-OMat) chose its cut and starting positions, from which r²SCAN relaxed it. A reconstruction may have been missed, and no other thickness was tried."], "caution": "The crystal's structure or ground state is in some doubt; see the notes after the results.", "values": {"surface_energy_J_per_m2": 0.58, "work_function_eV": 3.33, "tensile_surface_stress_averaged_over_directions_N_per_m": 0.1, "outer_atoms_move_out_from_slab_middle_A": {"In": -0.67}}, "structure": {"cell": {"a": 17.815}, "sites": [["Sr", "4a", 0, 0, 0], ["Sr", "4b", 0.5, 0.5, 0.5], ["Sr", "32f", 0.3705, 0.3705, 0.3705], ["Sr", "48h", 0, 0.1677, 0.1677], ["In", "24e", 0.2813, 0, 0], ["In", "32f", 0.19, 0.19, 0.19]], "relaxed_in": "r²SCAN", "starting_structure": "a calculated one from the Materials Project", "slab": {"atoms": 72, "thickness_A": 17.8, "surface_cell": {"a": 12.6, "b": 12.6, "gamma": 90.0}}}, "ground_state": {"method": "r²SCAN", "program": "dft", "energy_above_hull_meV_per_atom": 11, "magnetic_order": "antiferromagnetic"}, "notes_on_the_results": {"notes": ["Another cut of this face gives 0.51 J/m², as the mean of its two sides.", "Another cut of this face gives 0.58 J/m², as the mean of its two sides.", "The remaining notes are on the crystal's structure and ground state.", "DFT often gives a metal weak moments that the real one lacks, so this one's may not be real."]}, "run_times": {"this_property": ["The learned potential PET-OMat, first guess at the structure, which DFT may not use (72 atoms): 13 s on 4 vCPUs (AMD EPYC).", "The learned potential PET-OMat, screening and relaxations of candidate slabs, 3 runs (at most 96 atoms): from 54 s (1 face) to 2.3 min (3 faces) on 16 vCPUs (AMD EPYC), summing to 4.6 min.", "r²SCAN relaxation in a fixed cell, 4 runs (72 atoms, 6 k-points, spin-polarised, cell with vacuum): from 6.7 min (5 steps) to 10 min (6 steps) on 32 vCPUs (AMD EPYC), summing to 35 min.", "r²SCAN relaxation in a fixed cell, 5 runs (72 atoms, 9 k-points, spin-polarised, cell with vacuum): from 5.2 min (5 steps) to 18 min (9 steps) on 16 vCPUs (AMD EPYC), summing to 49 min.", "r²SCAN single point, 9 runs (72 atoms, spin-polarised): from 3.9 min (100 k-points) to 21 min (25 k-points, cell with vacuum) on 16 vCPUs (AMD EPYC), summing to 1.7 h.", "Together these used 60 vCPU-hours.", "These runs were for 6 cuts of its faces together."]}}